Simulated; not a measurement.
{"formula": "Sr2Pt6AlB", "space_group": "R-3m", "property": "electric field gradients and quadrupole couplings", "method": {"name": "r²SCAN", "program": "dft", "known_error": "These runs use's own PAW data, which differ from the ground state's."}, "notes": ["The gradients are for atoms at rest. Vzz is the tensor's principal value of largest size. A coupling is the size of eQVzz/h, for the isotope's tabulated quadrupole moment Q (Stone, IAEA, INDC(NDS)-0833, 2021).", "Spin–orbit coupling is left out, which can move the gradients at and beside Pt. In our tests it moved some heavy elements' by next to nothing, and Bi's in Bi₂Se₃ by over half.", "We haven't compared a gradient at Pt with measurement, so the known error doesn't cover it."], "caution": "Some of these results are doubtful; see the notes after them.", "structure": {"cell": {"a": 5.813, "c": 18.937}, "sites": [["Sr", "6c", 0, 0, 0.2867], ["Pt", "18h", 0.1558, 0.8442, 0.1064], ["Al", "3a", 0, 0, 0], ["B", "3b", 0, 0, 0.5]], "relaxed_in": "r²SCAN", "starting_structure": "a calculated one from the Alexandria database"}, "values": {"sites": {"Sr": {"Vzz_1e21_V_per_m2": 1.81, "asymmetry": 0.0, "isotope": "87Sr", "quadrupole_coupling_size_MHz": 13.3, "highest_NQR_line_MHz": 2.22}, "Pt": {"Vzz_1e21_V_per_m2": -22.1, "asymmetry": 0.01, "Vzz_axis": "towards a neighbouring B"}, "Al": {"Vzz_1e21_V_per_m2": -4.53, "asymmetry": 0.0, "isotope": "27Al", "quadrupole_coupling_size_MHz": 16.1, "highest_NQR_line_MHz": 4.82}, "B": {"Vzz_1e21_V_per_m2": -0.2, "asymmetry": 0.0, "isotope": "11B", "quadrupole_coupling_size_MHz": 0.194, "highest_NQR_line_MHz": 0.097}}}, "ground_state": {"method": "r²SCAN", "program": "dft", "energy_above_hull_meV_per_atom": 72, "magnetic_order": "none"}, "notes_on_the_results": {"notes": ["Among the atoms of Pt, Vzz lies along 3 different directions.", "By Löwdin's projections in the DFT code, Pt's d orbitals hold 9.02 electrons, and dxy + dx²−y² − (dxz + dyz)/2 − dz² is +0.27, with z along the axis of Vzz. These counts move charge from anions to cations, so they compare only between sites with like neighbours, and to about 0.03 electron. A positive imbalance makes Vzz more positive, but uneven p orbitals, which aren't counted, often outweigh it.", "The gradient at Pt is what is left of large parts that cancel.", "At Sr, Al and B, a coarser mesh of k-points may change the gradient by up to a quarter, or by 0.04 × 10²¹ V/m² where it is small."]}, "run_times": {"this_property": ["r²SCAN single point with electric field gradients (10 atoms, 2,646 k-points): 2.0 min on 4 vCPUs (Intel Xeon).", "r²SCAN single point with electric field gradients on a coarser k-mesh as a check (10 atoms, 11×11×11 k-mesh): 78 s on 4 vCPUs (Intel Xeon).", "r²SCAN single point (10 atoms, 675 k-points): 39 s on 4 vCPUs (Intel Xeon).", "Together these used 16 vCPU-minutes."]}}